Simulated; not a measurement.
{"formula": "MgSb4Se7", "space_group": "C2/m", "property": "Seebeck coefficient against doping and temperature", "of": {"carriers": "electrons"}, "method": {"name": "Boltzmann equation at a constant relaxation time, on HSE06's bands with spin–orbit coupling, as our own script fitted them to its levels and r²SCAN's", "program": "The DFT code and BoltzTraP2 26.3.1", "known_error": "In our tests on 16 doped crystals with gaps under 1 eV in r²SCAN, it missed 66 measured coefficients by 20 μV/K in the median, and nine in ten by under 70. Our checks add no k-points between the lines that a note describes, so a value can occasionally be off by several times what they show, above all where many bands cross near an edge, as in a supercell."}, "notes": ["Each mass is that of one parabolic band with as many electrons and the same conductivity or Seebeck coefficient. Those are of the electrons alone, and count the undoped crystal's own among them.", "The values without an axis are for grains of all orientations side by side. In so low a symmetry the axes are the conductivity's principal ones, which are found anew at each doping and temperature.", "While one sign of carrier conducts, the coefficient depends on how the relaxation time changes with energy, and not on its length. The second set of values has scattering in proportion to the density of states, which in doped crystals missed measurements by more, nearly always falling short, and sometimes had the wrong sign.", "Doping only moves the Fermi level in the static crystal's bands, which is crude at 10²¹ per cm³. Phonon drag and polarons are left out, and whether the crystal can be so doped or so heated isn't calculated.", "The remaining notes are on the crystal's structure and ground state.", "Without spin–orbit coupling, a narrow gap in r²SCAN+rVV10 of a compound of Sb, Te, Hg or Tl can be too wide as well as too narrow.", "With spin–orbit coupling a gap in r²SCAN+rVV10 is usually too narrow, so it needn't be nearer the real one than the gap without."], "caution": "Some of these results are doubtful; see the notes after them.", "structure": {"cell": {"a": 13.326, "b": 4.019, "c": 12.478, "beta": 105.13}, "sites": [["Mg", "2a", 0, 0, 0], ["Sb", "4i", 0.1251, 0, 0.4384], ["Sb", "4i", 0.3304, 0, 0.155], ["Se", "2d", 0, 0.5, 0.5], ["Se", "4i", 0.0262, 0, 0.7974], ["Se", "4i", 0.2599, 0, 0.6401], ["Se", "4i", 0.3503, 0, 0.9516]], "relaxed_in": "r²SCAN+rVV10", "starting_structure": "a calculated one, made by putting other elements into a structure from the Materials Project or the Crystallography Open Database and relaxing it with the learned potential PET-OMat"}, "values": {"net_doping_per_cm3": [1e+18, 1e+19, 1e+20, 1e+21], "seebeck_coefficient_microvolt_per_K": {"300 K": [-282, -127, -40, null], "600 K": [-396, -216, -85, null], "900 K": [-288, -276, -133, null]}, "seebeck_coefficient_with_scattering_by_density_of_states_microvolt_per_K": {"300 K": [-213, -56, -5, null], "600 K": [-309, -130, -21, null], "900 K": [-307, -185, -44, null]}, "seebeck_coefficient_by_axis_microvolt_per_K": {"best conducting": {"300 K": [-287, -133, -43, null], "600 K": [-405, -225, -90, null], "900 K": [-291, -284, -136, null]}, "second": {"300 K": [-280, -124, -32, null], "600 K": [-389, -208, -75, null], "900 K": [-315, -266, -123, null]}, "third": {"300 K": [-253, -88, -44, null], "600 K": [-349, -174, -94, null], "900 K": [-129, -246, -152, null]}}, "conductivity_over_relaxation_time_1e18_per_ohm_m_s": {"300 K": [0.18, 1.6, 11, null], "600 K": [0.15, 1.4, 9.9, null], "900 K": [0.25, 1.2, 9.1, null]}, "conductivity_over_relaxation_time_by_axis_1e18_per_ohm_m_s": {"best conducting": {"300 K": [0.3, 2.7, 21, null], "600 K": [0.26, 2.5, 19, null], "900 K": [0.46, 2.2, 18, null]}, "second": {"300 K": [0.19, 1.7, 9.7, null], "600 K": [0.15, 1.4, 9.0, null], "900 K": [0.24, 1.2, 8.2, null]}, "third": {"300 K": [0.05, 0.35, 1.2, null], "600 K": [0.031, 0.25, 1.3, null], "900 K": [0.051, 0.2, 1.3, null]}}, "undoped_seebeck_coefficient_microvolt_per_K": {"300 K": -330, "600 K": -257, "900 K": -198}, "undoped_seebeck_coefficient_with_scattering_by_density_of_states_microvolt_per_K": {"300 K": -644, "600 K": -455, "900 K": -321}, "undoped_seebeck_coefficient_by_axis_microvolt_per_K": {"best conducting": {"300 K": -344, "600 K": -251, "900 K": -197}, "second": {"300 K": -423, "600 K": -353, "900 K": -254}, "third": {"300 K": -4, "600 K": 30, "900 K": 21}}, "undoped_conductivity_over_relaxation_time_1e18_per_ohm_m_s": {"300 K": 1.2e-05, "600 K": 0.013, "900 K": 0.19}, "undoped_conductivity_over_relaxation_time_by_axis_1e18_per_ohm_m_s": {"best conducting": {"300 K": 2e-05, "600 K": 0.024, "900 K": 0.36}, "second": {"300 K": 1.2e-05, "600 K": 0.013, "900 K": 0.18}, "third": {"300 K": 4.3e-06, "600 K": 0.0038, "900 K": 0.045}}, "undoped_carriers_of_each_sign_per_cm3": {"300 K": 44000000000000.0, "600 K": 6.8e+16, "900 K": 1.2e+18}, "fermi_level_above_the_conduction_band_bottom_eV": {"300 K": [-0.01, 0.08, 0.27, null], "600 K": [-0.1, 0.04, 0.25, null], "900 K": [-0.17, -0.03, 0.22, null]}, "conductivity_mass_in_electron_masses": {"300 K": [0.16, 0.18, 0.27, null], "600 K": [0.19, 0.2, 0.28, null], "900 K": [0.23, 0.24, 0.31, null]}, "seebeck_mass_in_electron_masses": {"300 K": [0.19, 0.22, 0.29, null], "600 K": [0.24, 0.26, 0.32, null], "900 K": [0.28, 0.29, 0.37, null]}, "highest_power_factor_over_relaxation_time_1e10_W_per_m_K2_s": {"300 K": 3.0, "600 K": 12, "900 K": 26}, "doping_at_that_power_factor_per_cm3": {"300 K": 4e+20, "600 K": 5e+20, "900 K": 5e+20}, "seebeck_coefficient_at_that_power_factor_microvolt_per_K": {"300 K": -32, "600 K": -62, "900 K": -90}, "with_a_coefficient_of_at_least_100_microvolt_per_K": {"highest_power_factor_over_relaxation_time_1e10_W_per_m_K2_s": {"300 K": 2.7, "600 K": 7.8, "900 K": 20}, "doping_at_that_power_factor_per_cm3": {"300 K": 2e+19, "600 K": 4e+19, "900 K": 3e+20}, "seebeck_coefficient_at_that_power_factor_microvolt_per_K": {"300 K": -100, "600 K": -130, "900 K": -101}}, "gap_of_these_bands_eV": 0.57}, "ground_state": {"method": "r²SCAN+rVV10", "program": "dft", "energy_above_hull_meV_per_atom": 13, "magnetic_order": "none"}, "notes_on_the_results": {"notes": ["The bands are r²SCAN's, corrected by a fit to HSE06's own levels at 36 k-points. Near the edges the fit misses a point that is left out of it by about 7 meV, on average.", "The bands have a gap of 0.57 eV, against a gap of 0.42 eV in r²SCAN with spin–orbit coupling. HSE06 was made self-consistent on a thin k-mesh, which can widen a narrow gap by about 0.05 eV.", "The sums count the calculated bands' states within 1.2 eV of the band edges, with BoltzTraP2's limit on the Fermi function's argument (fd._FD_XMAX) set to 60. For the second set, our script finds the mean squared velocity at each energy in bins of 0.005 meV, on up to eight randomly shifted k-meshes.", "BoltzTraP2 interpolated the bands from 3,306 k-points that symmetry leaves distinct, and misses further points near the edges by about 1 meV. The crystal's lattice planes lie up to 12.0 Å apart, so each k-point near a band edge was put on a line of 16 across the zone, at right angles to those planes. As a check, the sums were repeated with lines of half as many, and with a Fourier series that is smoother from one line to the next, each time with other random shifts. That changes the given tables of Seebeck coefficients and conductivities by 3% or less, with a coefficient's size taken as at least 86 μV/K and at most 500.", "The undoped crystal's own electrons and holes change the coefficient by 10 μV/K or more up to 10¹⁸ per cm³ at 900 K, and the second set's often at heavier doping and lower temperature too. Those values hang on the gap, and on giving electrons and holes the same relaxation time.", "The undoped values hang on the gap, and the coefficient above all on the assumption that electrons and holes have the same relaxation time. At 300 and 600 K they hold only for a perfect crystal, since a real one's defects can outnumber so few carriers.", "A null Seebeck coefficient at one doping is where the Fermi level would lie over 0.5 eV beyond the gap, which wasn't calculated.", "The highest power factor is sought among the dopings of 10¹⁷ to 10²¹ per cm³ that give the coefficient the carriers' own sign, and leave the Fermi level within 0.5 eV of the gap. At 300, 600 and 900 K it is still rising at one of those limits. At 300, 600 and 900 K its coefficient is under 100 μV/K in size, so the carriers' own conduction of heat would leave a poor thermoelectric."]}, "run_times": {"this_property": ["r²SCAN single point, 2 runs (12 atoms): 9 s (36 k-points) and 19 s (120 k-points) on 4 vCPUs (AMD EPYC).", "r²SCAN single point with band energies, 2 runs (12 atoms, 80 k-points): 9 s (bands at 29 k-points) and 18 s (bands at 139 k-points) on 16 vCPUs (AMD EPYC).", "r²SCAN single point with band energies (12 atoms, 80 k-points, bands at 15 k-points): 17 s on 4 vCPUs (AMD EPYC).", "r²SCAN+SOC single point with band energies, 12 runs (12 atoms, 80 k-points): from 15 s (bands at 4 k-points) to 58 s (bands at 67 k-points) on 16 vCPUs (AMD EPYC), summing to 7.5 min.", "Gaussian-process model of a hybrid's correction to the bands, 3 runs: 1 s each on 4 vCPUs (Intel Xeon), summing to 3 s.", "HSE06+SOC single point with band energies, 4 runs (12 atoms, 15 k-points, light settings): from 62 s (bands at 6 k-points) to 94 s (bands at 9 k-points) on 32 vCPUs (AMD EPYC), summing to 4.8 min.", "r²SCAN+SOC single point with band energies, 35 runs (12 atoms, 80 k-points): from 34 s to 4.3 min (both of those: bands at 82 k-points) on 16 vCPUs (Intel Xeon), summing to 66 min.", "BoltzTraP2, band interpolation and Boltzmann transport (12 atoms, 8 bands, 3,306 irreducible k-points): 2.3 min on 16 vCPUs (AMD EPYC).", "BoltzTraP2, band interpolation and Boltzmann transport, 2 runs (12 atoms, 8 bands): 61 s (1,658 irreducible k-points) and 1.8 min (3,306 irreducible k-points) on 4 vCPUs.", "Together these used 23 vCPU-hours."]}}